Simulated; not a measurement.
{"fragment": "SiH2Cl2", "formula": "SiH2Cl2", "covered_by": "F*, 16 in the cell, or 10.1 a nm²", "face": "MnP-type RhSi(011)", "about": "Part of a network of reactions for the thermal atomic layer deposition of RhSi on itself. The slab was cut from the crystal at rev-vdW-DF2's lattice (a = 5.570, b = 3.107, c = 6.393 Å), and is 7.0 Å thick, with its lowest 50% of atoms held and Si outermost. In rev-vdW-DF2 it had the lowest surface energy of 38 endings of 9 low-index faces that aren't polar, each in its smallest cell, at chemical potentials midway between those of the film's equilibria with its two neighbouring solids. In rev-vdW-DF2's tests of this slab with Cl, CO and an adatom, a finer k-mesh than the energies' moved an energy of adsorption by up to 0.02 eV (1.2%), and more held layers by 0.05 eV (3.8%), where the percentages are of those energies' mean size. The film is taken to be this form of the crystal, though it may grow in another, or be amorphous.", "method": "Plane-wave PAW DFT in our DFT code. rev-vdW-DF2 made the structures and vibrations, from starts that learned potentials proposed, and r²SCAN+rVV10, optB88-vdW and RPBE are single points on those structures. optB88-vdW is close kin to rev-vdW-DF2, so their agreement shows little. RPBE has no dispersion, so it binds large fragments too weakly, to the slab and to each other. A star marks what is adsorbed. Energies are electronic, with no zero-point energy unless they say so. PET-MAD ran with D3 dispersion. The slab is Rh48Si48, with its lowest 48 atoms held, in a cell of 1.58 nm² by 25 Å, with a dipole correction. Its k-mesh is 2×2 shifted for structures and 2×2 shifted for energies, which are extrapolated from a Gaussian smearing of 0.2 eV. Each energy had a search for lower electronic states. rev-vdW-DF2's also tested for a magnet, and the other methods have spin only where it found one. In a bond or a structure the slab's atoms are marked (s) and the layer's (l), and z is from the slab's highest atom under the layer alone. Atoms count as bonded within 1.22 times the sum of their covalent radii plus 0.1 Å, and hollows of different stacking aren't told apart. Wavenumbers are with the slab held still, so by the reduced mass the stretch of a bond to one of its atoms is too low, by up to about half where that atom is much the lighter. The layer is held still too, so the stretch of a heavy atom's bond to one of its light atoms can be several times too low. The layer's copies are spectators, and whatever the equation names is added to them. Every structure has that same count, which stay whole on the slab but are arranged anew, and its energy is taken against the layer alone, as its own search arranged it, which needn't be the lowest way. What is added can squeeze the spectators into the rest of a small cell, which can cost more than on a wide face at this coverage. Only a metal atom that is added, bare or in a complex, may bond to spectators, and not if one of its ligands is their like. Any other bond to one counts as another species, and so as another step. Whether such a layer would form, or last at a process's temperature, isn't tested here.", "the_layer_alone_in_rev-vdW-DF2": {"copies_by_their_bonds": {"F to 1 Si": 13, "F to 1 Rh and 1 Si": 3}, "it_rebuilds_the_face": "It moves atoms of the slab by up to about 1.8 Å."}, "known_errors": ["Against 9 binding energies of H, O and small molecules on Ru, Rh and Ir, derived from measurements, the mean absolute error was 0.33 eV (29% of the mean size) in rev-vdW-DF2, 0.49 (43%) in r²SCAN+rVV10, 0.33 (29%) in optB88-vdW and 0.29 (25%) in RPBE. In rev-vdW-DF2, all of them were too strong. RPBE's error is mostly that of NH₃ and two alkanes, which it binds too weakly or not at all. In rev-vdW-DF2, 7 differences between them of over 0.2 eV (0.61 on average) were 25% off, and 100% had the right sign. So rev-vdW-DF2 missed our pass mark (0.2 eV and 25%, with differences under 50% off and 85% right in sign). Trends between faces are barely tested. No measured case had a halogen, a precursor or a large ligand, or was on Mo or a compound.", "That check is of clean faces. Among spectators only two values were checked, water's binding among O on Ru and CO's barrier to burning among O on Rh (with 0.44 of a layer, against the measured 0.5), and the mean absolute error was 0.18 eV (20% of the mean size) in rev-vdW-DF2, 0.33 (37%) in r²SCAN+rVV10, 0.18 (21%) in optB88-vdW and 0.27 (30%) in RPBE. These are too few for a pass.", "A lower arrangement may exist. A fragment that is no step's reactant has seldom had such a start.", "Of 161 random states and tops on covered faces, a search twice as long from another seed found one lower by over 0.1 eV for 29 (18%), by 1.12 eV at most, and only a higher one for 25. It found one for 1 of the 2 that had none.", "In 14 random cases with no spin in the narrower cells, VASP's r²SCAN+rVV10 gave the saddles' heights over their two ends within 0.008 eV of this program's on average (1.0% of their mean size), and 0.04 eV at worst."], "search": "The learned potential PET-MAD relaxed 112 starts, and then 64 changes to the lowest. The starts brought the free molecule down onto the layer or into a hole in it, or took its poses from the clean face, so a lower form may lie behind a barrier. Some were set aside, as one of the slab's atoms left its site (10 starts); it bonded to a spectator (4 starts); a spectator rose out of contact with the slab (3 starts); it broke up (2 starts). Another learned potential relaxed the lowest again. DFT relaxed 6 of the proposed structures.", "reaction": "SiH2Cl2(g) → SiH2Cl2*", "its_energy_eV": {"covered": {"rev-vdW-DF2": -0.43, "r²SCAN+rVV10": -0.51, "optB88-vdW": -0.54, "RPBE": 0.35, "range": "0.89 eV, 195% of their mean size (0.11 eV without RPBE)", "signs": "differ, but only by RPBE's"}, "clean": {"rev-vdW-DF2": -0.47, "r²SCAN+rVV10": -0.53, "optB88-vdW": -0.54, "RPBE": 0.22}}, "rise_from_the_clean_face_eV": {"rev-vdW-DF2": 0.04, "r²SCAN+rVV10": 0.02, "optB88-vdW": 0.0, "RPBE": 0.13, "range": "0.13 eV, of values near zero (0.04 eV without RPBE)", "signs": "too near zero to tell"}, "in_rev-vdW-DF2": {"bonded": "no bond to the slab", "bonded_on_the_clean_face": "no bond to the slab", "bonds_to_the_slab_Å": "none, and the nearest contact is 2.15 Å", "own_bonds_Å": {"Cl1–Si2": 2.04, "Si2–H3": 1.56, "Si2–H4": 1.47, "Si2–Cl5": 2.03}, "bader_charge_e": 0.13, "bader_charges_e": {"Cl1": -0.71, "Si2": 2.71, "H3": -0.59, "H4": -0.59, "Cl5": -0.7}, "work_function_eV": {"the_layer_alone": 6.79, "with_it": 6.59}, "wavenumbers_cm-1": "35 41 61 63 82 136 192 514 579 594 694 816 874 1686 2252", "to_the_nearest_spectators_Å": ["Cl5–F(l) 3.02", "Cl1–F(l) 3.04", "Cl1–F(l) 3.32"], "structure_Å": "Cl1 0.00 0.00 2.39; Si2 -0.20 -1.97 1.90; H3 0.20 -2.09 0.40; H4 -1.60 -2.42 2.07; Cl5 1.05 -3.08 3.06; F(l) 1.60 -4.62 0.51; F(l) -1.32 1.48 0.09; F(l) 2.28 0.21 -0.02"}, "doubts": ["Some of these results are doubtful; see the notes after them."], "notes_on_the_results": {"doubts": ["SiH2Cl2*, with the layer, moves an atom of the slab by about 1.7 Å, so it doesn't simply lie on the face as that was cut.", "In rev-vdW-DF2 2 of 5 starts of SiH2Cl2* on the clean face didn't stay as they were. The lowest of those became SiHCl* + Cl* + H*, 1.36 eV below the given state, which may be short-lived."]}, "run_times": ["a search for a fragment's layers with the learned potential PET-MAD (128 atoms): 7,575 s on 16 vCPUs (AMD EPYC).", "anneals by molecular dynamics, and relaxations with a learned potential, and not DFT (112 atoms): 118 s on one shared H100.", "relaxations with a learned potential, and not DFT, 2 runs (112 to 117 atoms): 3 to 4 s each on one shared H100.", "rev-vdW-DF2 relaxation of a slab in our DFT code, 11 runs (112 to 117 atoms): 72 to 606 s each on 16 vCPUs (AMD EPYC, Intel Xeon).", "rev-vdW-DF2 single point on a slab in our DFT code, with a search for lower electronic states, 7 runs (112 to 117 atoms): 35 to 1,018 s each on 16 vCPUs (AMD EPYC, Intel Xeon).", "a search for a fragment's poses with the learned potential PET-MAD (101 atoms): 708 s on 16 vCPUs (AMD EPYC).", "a search for a fragment's poses among spectators with the learned potential PET-MAD (117 atoms): 940 s on 16 vCPUs (Intel Xeon).", "r²SCAN+rVV10 single point on a slab in our DFT code, with a search for lower electronic states, 3 runs (112 to 117 atoms): 165 to 425 s each on 16 vCPUs (AMD EPYC, Intel Xeon).", "optB88-vdW single point on a slab in our DFT code, with a search for lower electronic states, 3 runs (112 to 117 atoms): 35 to 143 s each on 16 vCPUs (AMD EPYC, Intel Xeon).", "RPBE single point on a slab in our DFT code, with a search for lower electronic states, 3 runs (112 to 117 atoms): 27 to 32 s each on 16 vCPUs (AMD EPYC).", "rev-vdW-DF2 force constants of an adsorbate by finite differences in our DFT code (117 atoms): 1,256 s on 16 vCPUs (Intel Xeon)."]}